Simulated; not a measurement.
{"property": "adsorption energy", "adsorbate": "ZnCl2", "adsorbate_name": "zinc dichloride", "adsorbate_formula": "Cl2Zn", "surface": "bare β-Ga₂O₃(010)", "series": ["Adsorption of compounds of Zn on bare β-Ga₂O₃(010), changing the ligands", "Adsorption of ZnCl2 on bare oxides, changing the oxide"], "definition": "The energy of the slab with one adsorbate, less those of the relaxed clean slab and the free adsorbate, so that a negative one means binding. It has no zero-point, thermal or spin–orbit term.", "method": "Plane-wave PAW DFT, with a dipole correction and Gaussian smearing of 0.01 eV, extrapolated to none. r²SCAN+rVV10 relaxed the slabs at a cutoff of 570 eV with the Γ point. rev-vdW-DF2, RPBE-D3, HSE06-D3 and ωB97M-V are self-consistent single points on those structures, at 510 eV (570 for ωB97M-V). D3 is the dftd3 library's, with zero damping for RPBE and Becke–Johnson damping for HSE06. The free adsorbate is in a box, at Γ. The DFT code's cutoffs are the middle of a smooth edge, and its single points have its search for lower electronic states. The slab's runs have no spin, and that with the adsorbate was tested for a magnetic state.", "slab": "The slab was cut from the bulk crystal, with 6 planes, of which the lowest 2 are held. Its back is bare and relaxed. Its cell has 48 Ga and 72 O, and one adsorbate on one side, which is 0.73 per nm².", "search": "The learned potential PET-MAD with D3 proposed poses from 80 starts and 24 further moves, and a second search proposed other sites for a product. DFT took a few steps in 13 trials, and went on to relax 4. The search was for the whole molecule, and didn't look for its reactions, whose products may lie much lower. Starts were put in contact, so a barrier may lie between the gas and a structure here.", "known_errors": "Against 25 measured energies of small molecules on bare MgO, TiO₂ and ZnO, r²SCAN+rVV10 passed our check. It missed them by 0.12 eV on average (20% of their mean), always binding too strongly, and changes between like cases by 0.08 eV (23%). The other methods' errors in the energies were 9% in rev-vdW-DF2, 17% in RPBE-D3, 24% in HSE06-D3 and 19% in ωB97M-V. None of those adsorbates had Cl or Zn, so this case counts as unchecked. In 76 adsorptions of molecules on silicon and, less often, its oxide and nitride, mostly weak ones, the mean differences from our values corrected to CCSD(T) were 8% (0.05 eV) for r²SCAN+rVV10, 10% for rev-vdW-DF2, 12% for ωB97M-V, 15% for RPBE-D3 and 17% for HSE06-D3. In 70 random cases, two searches that were at least as thorough as this one differed by over 0.05 eV in five (by up to 1.2 eV, or about 50%), and in a sixth only one of them found a minimum with the molecule whole. So a lower structure is missed in a few per cent or more. In 25 cases, 1.3 to 2 times the area moved the energy by 0.02 eV on average (1%), and 0.19 at most. In 27 cases on nine crystalline faces, a slab half as thick again moved it by 0.01 eV on average (1%) and 0.08 at most, but on rutile TiO₂(110) the thickness moved it by up to 0.3 eV (12%).", "notes": ["The energies here count from a higher, metastable form."], "adsorption_energy_eV": {"r²SCAN+rVV10": -3.13, "rev-vdW-DF2": -2.5, "RPBE-D3": -2.25, "HSE06-D3": -3.08, "ωB97M-V": -3.01}, "agreement": "The 5 functionals agree on the sign. They span 0.88 eV, or 28% of r²SCAN+rVV10's value.", "lower_product_from_another_start": {"about": "So in r²SCAN+rVV10 the whole adsorbate is at best metastable. The barrier to this wasn't calculated and may be high, and other products may lie lower.", "binding": "It is split into ClZn (bonded to the surface's Ga and O) and Cl (bonded to the surface's Ga). Within the adsorbate 1 Zn–Cl bond opened. Within the slab 3 Ga–O bonds opened and 2 Ga–O bonds formed.", "energy_from_the_same_zero_eV": {"r²SCAN+rVV10": -3.35, "rev-vdW-DF2": -2.77, "RPBE-D3": -2.69, "HSE06-D3": -3.37, "ωB97M-V": -3.28}}, "log10_of_the_desorption_rate_per_s": {"about": "Only an estimate, which takes the binding energy for the barrier. Its prefactor of 1e16 per second is assumed, and could be off by two or three powers of ten. Each 0.1 eV of error in the energy is about another, and r²SCAN+rVV10 mostly binds too strongly, so the true rate is probably higher, and may lie outside the range. A reaction may come first.", "150 °C": {"r²SCAN+rVV10": -21, "range_over_the_functionals": [-21, -11]}, "300 °C": {"r²SCAN+rVV10": -12, "range_over_the_functionals": [-12, -4]}}, "in_r²SCAN+rVV10": {"geometry": {"about": "A bond here is a distance within 0.4 Å of the sum of two covalent radii, or 0.3 Å with H.", "binding": "Its Zn is bonded to 2 O of the surface; 2 of its Cl are each bonded to 1 Ga of the surface.", "bonds_to_the_surface": {"adsorbate Zn (which had bonds to 2 Cl) to surface O (which had bonds to 2 Ga)": {"ang": [1.97, 1.97], "bond_index_ICOBI": [0.17, 0.17]}, "adsorbate Cl (which had bonds to 1 Zn) to surface Ga (which had bonds to 4 O)": {"ang": [2.43, 2.43], "bond_index_ICOBI": [0.52, 0.52]}}, "height_of_its_lowest_Zn_over_the_outermost_O_ang": 1.35, "its_most_changed_bonds_free_and_adsorbed_ang": {"Zn–Cl": [[2.054, 2.218], [2.054, 2.218]]}, "angles_free_and_adsorbed_deg": {"at its bonded Zn": [[180.0], [143.4]]}, "largest_move_in_the_slab_but_for_H_ang": {"O": 0.25}, "shortest_distance_to_its_periodic_images_ang": 8.76}, "parts_of_the_energy_eV": {"straining_the_slab": 0.85, "straining_the_adsorbate": 0.63, "joining_the_two_in_those_shapes": -4.61}, "rVV10's_term_within_the_whole_eV": -0.38, "bader_charges_e": {"net_on_the_adsorbate's_atoms": 0.07, "at_its_closest_bonds_before_and_after": {"adsorbate Zn (which had bonds to 2 Cl)": [1.09, 1.25], "surface O (which had bonds to 2 Ga)": [-1.23, -1.29], "adsorbate Cl (which had bonds to 1 Zn)": [-0.55, -0.59], "surface Ga (which had bonds to 4 O)": [1.92, 1.93]}}, "dipole_of_the_free_adsorbate_debye": 0.0, "shift_of_the_vacuum_level_on_adsorption_eV": -0.01, "vibrations": {"about": "Harmonic and unscaled. The slab is fixed but for atoms bonded to the adsorbate (unless 6.5 or more times as heavy as their partner), so some modes are partly the slab's. The zero-point change is with all of it fixed. The adsorbed list has only modes with over 12% of their kinetic energy on the adsorbate, so it may lack the Zn–O stretching against the surface, in which mostly the slab's lighter atom moves. Modes against the surface are rough, and those under 100 cm⁻¹ aren't listed.", "free_per_cm": [524, 368, 111, 110], "adsorbed_per_cm": [382, 348, 312, 247, 181, 173, 142, 129], "change_of_zero_point_energy_on_adsorption_eV": 0.04}, "other_relaxed_structures": [{"binding": "Its Zn is bonded to 2 O of the surface; 2 of its Cl are each bonded to 1 Ga of the surface. Within the slab 1 Ga–O bond opened.", "closest_bonds": ["adsorbate Zn (which had bonds to 2 Cl) to surface O (which had bonds to 2 Ga), 1.88 Å", "adsorbate Cl (which had bonds to 1 Zn) to surface Ga (which had bonds to 3 O), 2.25 Å"], "energy_from_the_same_zero_eV": -2.98}, {"binding": "Its Zn is bonded to 2 O of the surface; 1 of its Cl is bonded to 2 Ga of the surface.", "closest_bonds": ["adsorbate Zn (which had bonds to 2 Cl) to surface O (which had bonds to 2 Ga), 1.95 Å", "adsorbate Zn (which had bonds to 2 Cl) to surface O (which had bonds to 3 Ga), 1.98 Å"], "energy_from_the_same_zero_eV": -2.81}], "structure": {"about": "In Å, from the slab's nearest atom, with z along the outward normal.", "cell_ang": [[11.595, 0.0, 0.0], [-2.913, 11.854, 0.0], [0.0, 0.0, 29.0]], "adsorbate": ["Zn 1.45 0.08 1.34", "Cl 0.89 -1.95 2.04", "Cl 2.00 2.11 2.04"], "nearest_atoms_of_the_slab": ["O 0.00 0.00 0.00", "O 2.89 0.15 0.00", "Ga 2.87 2.01 -0.23", "Ga 0.02 -1.86 -0.23", "O -0.10 -3.76 -0.14", "O 2.99 3.92 -0.14", "Ga 0.01 1.08 -1.48", "Ga 2.88 -0.92 -1.48", "Ga 1.40 4.69 -0.33", "Ga 1.49 -4.53 -0.33", "O 1.55 2.07 -1.61", "O 1.34 -1.92 -1.61", "O -0.20 4.14 0.03", "O 3.09 -3.98 0.03"]}}, "orbital_levels_from_the_vacuum_eV": {"about": "A thin slab's edges differ from a thick crystal's, and may be those of either face. An empty level within 1.2 eV of the vacuum is left out.", "r²SCAN+rVV10": {"clean_slab_over_the_whole_zone": {"highest_filled": -6.41, "lowest_empty": -4.49}, "free_adsorbate": {"highest_filled": -8.07, "lowest_empty": -2.16}, "with_the_adsorbate_on_the_mesh": {"highest_filled": -6.4, "lowest_empty": -4.43, "shares_of_those_on_the_adsorbate": [0.0, 0.01]}}, "HSE06": {"clean_slab_over_the_whole_zone": {"highest_filled": -7.19, "lowest_empty": -4.08}, "free_adsorbate": {"highest_filled": -8.76, "lowest_empty": -1.97}, "with_the_adsorbate_on_the_mesh": {"highest_filled": -7.19, "lowest_empty": -4.04, "shares_of_those_on_the_adsorbate": [0.0, 0.01]}}}, "runs_below": "They are those on the slab with its adsorbate, and any that ran out of memory. The references' had like inputs, and are left out with their warnings. The first steps were stopped after six on purpose, which the DFT code can call a failure.", "run_times": ["search for poses with the learned potential PET-MAD-S 1.6.0 and D3 (123 atoms): 448 s on 16 vCPUs (Intel Xeon).", "r²SCAN+rVV10 first steps from several poses in the DFT code, 4 runs (123 atoms): 146 to 459 s each on 8 vCPUs (AMD EPYC, Intel Xeon).", "r²SCAN+rVV10 relaxation, 2 runs (123 atoms): 119 to 150 s each on 8 vCPUs (AMD EPYC).", "relaxations with a learned potential, and not DFT (123 atoms): 27 s on one shared H100.", "r²SCAN+rVV10 forces at displaced structures, for vibrations, in the DFT code (123 atoms): 3,022 s on 8 vCPUs (Intel Xeon).", "r²SCAN+rVV10 single point, 4 runs (123 atoms): 121 to 420 s each on 8 vCPUs (AMD EPYC, Intel Xeon).", "rev-vdW-DF2 and RPBE single points, 2 runs (123 atoms): 45 to 57 s each on 8 vCPUs (AMD EPYC).", "HSE06 single point, 2 runs (123 atoms): 610 to 765 s each on 8 vCPUs (Intel Xeon).", "ωB97M-V single point, 2 runs (123 atoms): 1,279 to 3,974 s each on 8 vCPUs (AMD EPYC, Intel Xeon)."]}